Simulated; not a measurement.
{"formula": "CdSe", "space_group": "P6_3/m", "property": "orbital make-up of the electronic states", "method": {"name": "r²SCAN+rVV10, with Löwdin's projections of the states", "program": "our DFT code", "known_error": "In our tests on 61 crystals, our DFT code and VASP agreed within 0.05 eV on a centre and 1 point on a share nine times in ten, but another choice of orbitals often changes a share by 10 to 60% of itself, and typically moves a centre by 0.1 eV, or by 0.3 for an early metal's d and 0.7 for a metal's p."}, "notes": ["Our DFT code projects the states on free atoms' orbitals, made orthogonal by Löwdin's method, and our own script averages over energy, so counts and shares are approximate.", "A shell's centre is the mean energy of the middle 80% of its filled states, over all its element's atoms, and its marks are the means around their 10% and 90% points. Its count includes its share of the bonds, so a formally empty shell has one too.", "In our tests against measurement (in arXiv:1505.05245 and arXiv:2007.11150), r²SCAN put the d states of Zn and Cd 1.6 to 3.2 eV too high.", "Energies are from the valence-band top, and states are counted down to −17 eV. A shell may have gaps between its marks, so its centre is a mean and needn't be a level. Weight in a distant band can pull a mark far out, and the centre too.", "The shares of the highest filled and the lowest empty state are means over any states that are degenerate with them. Those within 0.3 eV can differ, since a flatter band nearby can outweigh that state.", "These states are calculated without spin–orbit coupling, which would split Se 4p.", "The remaining notes are on the crystal's structure and ground state.", "The gap in r²SCAN+rVV10 is typically 20 to 30% too narrow, by our tests."], "caution": "Some of these results are doubtful; see the notes after them.", "values": {"filled_shells": {"Cd 4d": {"electrons_per_atom": 10.0, "centre_eV": -7.81, "lower_mark_eV": -8.1, "upper_mark_eV": -7.4}, "Se 4p": {"electrons_per_atom": 5.2, "centre_eV": -1.8, "lower_mark_eV": -4.4, "upper_mark_eV": -0.5}}, "shares_within_0.3_eV_of_the_valence_band_top_percent": {"Se 4p": 92, "Cd 4d": 6, "the rest": 2}, "shares_within_0.3_eV_of_the_conduction_band_bottom_percent": {"Se 4p": 10, "the rest": 89}, "shares_of_the_highest_filled_state_percent": {"Se 4p": 93, "Cd 4d": 6, "the rest": 1}, "shares_of_the_lowest_empty_state_percent": {"Se 4p": 2, "the rest": 98}}, "structure": {"cell": {"a": 10.439, "c": 4.421}, "sites": [["Cd", "6h", 0.0764, 0.4142, 0.25], ["Se", "6h", 0.0858, 0.6795, 0.25]], "relaxed_in": "r²SCAN+rVV10", "starting_structure": "a calculated one from the Alexandria database"}, "ground_state": {"method": "r²SCAN+rVV10", "program": "our DFT code", "energy_above_hull_meV_per_atom": 130, "magnetic_order": "none"}, "notes_on_the_results": {"notes": ["At the conduction-band bottom the band is so light that few k-points lie near it, so the shares within 0.3 eV of it may be off by 10 points.", "The rest of the states lies in shells that aren't named, such as most elements' outer s, or in no orbital, as between the atoms. At the conduction-band bottom it is so large that the named shells are a poor description. Most metals' empty p shells aren't projected on, so their neighbours' counts and shares take in part of that weight.", "The remaining notes are on the crystal's structure and ground state.", "The crystal lies 130 meV per atom above another structure of this formula, a measured one (COD 9016056) in space group P6_3mc."]}, "run_times": {"this_property": ["Our DFT code, r²SCAN+rVV10 single point with density of states (12 atoms, 54 k-points, 468-point k-mesh for the density of states): 33 s on 16 vCPUs (Intel Xeon)."]}}